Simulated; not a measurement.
{"formula": "NaLuS2", "space_group": "R-3m", "property": "relaxed structure and ground state", "method": {"name": "PBEsol", "program": "VASP 6.6.1", "in_general": "The crystal is relaxed with density functional theory in VASP, a plane-wave PAW code, using PBEsol, a GGA functional, with spin. DFT starts from a learned potential's guess (PET-MAD or PET-OMat) where that lies near the starting structure, and from the starting structure too where the guess goes far. A few collinear magnetic orders are tried wherever a moment survives, and the relaxation keeps the starting symmetry unless such an order lowers it. All this is at 0 K, for perfectly ordered crystals, without zero-point energy, spin–orbit coupling, a Hubbard U or long-range dispersion forces. VASP gives the energies, forces and stresses, and our own optimiser moves the atoms and the cell, with the stress corrected for the finite cutoff."}, "structure": {"cell": {"a": 3.855, "c": 19.768}, "sites": [["Na", "3a", 0, 0, 0], ["Lu", "3b", 0, 0, 0.5], ["S", "6c", 0, 0, 0.2414]], "relaxed_in": "PBEsol", "starting_structure": "a measured one from the Crystallography Open Database", "before_relaxation": {"space_group": "R-3m", "cell": {"a": 3.891, "c": 19.85}, "sites": [["Na", "3a", 0, 0, 0], ["Lu", "3b", 0, 0, 0.5], ["S", "6c", 0, 0, 0.2415]]}}, "values": {"volume_Å3_per_atom": 21.2, "density_g_per_cm3": 5.13, "formation_energy_eV_per_atom": -1.845, "band_gap_eV": 2.09, "least_direct_gap_eV": 3.07, "magnetic_order": "none"}, "measured": ["Measured at 300 K: a = 3.891 Å and c = 19.850 Å (Fábry et al., Acta Crystallographica C, 2014; COD 2019541). The relaxed volume is 2.2% smaller. In the measured cell, the relaxed fractional coordinates put every atom within 0.01 Å of its measured place."], "notes_on_the_results": {"notes": ["Relaxed NaLuS₂: space group R-3m, 4 atoms in the primitive cell, 21.20 Å³ per atom, 5.13 g/cm³", "Neighbours: Na has 6 S at 2.87 Å [NaS₆ octahedron, angles 84 to 96°]. Lu has 6 S at 2.67 Å [LuS₆ octahedron]. S has 3 Lu at 2.67 Å and 3 Na at 2.87 Å. The shortest Na–Na distance is 3.85 Å, Lu–Lu 3.85 Å and Na–Lu 3.98 Å.", "Formation energy: −1.845 eV per atom, from bcc Na (space group Im-3m), hcp Lu (space group P6_3/mmc) and orthorhombic S₈ (space group Fddd).", "Magnetism: no moments survive from a start with parallel spins.", "Band gap (PBEsol): 2.09 eV, indirect, from Γ to the zone-boundary point k = (0, 0.5, 1). The least direct gap is 3.07 eV, at the zone-boundary point k = (0, 0.5, 1). Here k is in the reciprocal axes of the conventional cell."]}, "run_times": {"this_calculation": ["VASP, PBEsol single point, 2 runs (4 atoms): 13 s (64 k-points, spin-polarised, light settings) and 13 s (256 k-points) on 16 vCPUs (Intel Xeon).", "The learned potential PET-OMat, finite-difference Hessian to precondition DFT's relaxation (4 atoms): 11 s on 4 vCPUs (AMD EPYC).", "VASP, PBEsol relaxation (4 atoms, 64 k-points, 3 steps): 23 s on 16 vCPUs (AMD EPYC).", "VASP, PBEsol single point with band energies (4 atoms, 108 k-points, bands at 96 k-points): 17 s on 16 vCPUs (Intel Xeon).", "Together these used 18 vCPU-minutes."]}}